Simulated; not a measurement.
{"formula": "Rb2Mn2InCl7", "space_group": "I4/mmm", "property": "band gap", "method": {"name": "HSE06, without phonons or spin–orbit coupling", "program": "dft"}, "notes": ["Whether the gap is direct is judged in the zone of the magnetic cell, which is twice as large as the crystal's primitive cell and folds its bands.", "Excitations within a partly filled d shell can absorb light far below this gap.", "HSE06 with spin–orbit coupling isn't set up here for magnets.", "Spin–orbit coupling, which is left out, may change this gap.", "The remaining notes are on the crystal's structure and ground state.", "r²SCAN+U+rVV10 can choose the wrong magnetic order, or give one to a crystal that really has none."], "structure": {"cell": {"a": 5.003, "c": 25.946}, "sites": [["Rb", "4e", 0, 0, 0.1812], ["Mn", "4e", 0, 0, 0.4022], ["In", "2a", 0, 0, 0], ["Cl", "2b", 0, 0, 0.5], ["Cl", "4e", 0, 0, 0.306], ["Cl", "8g", 0, 0.5, 0.0938]], "relaxed_in": "r²SCAN+U+rVV10 (U = 1.7 eV on Mn)", "starting_structure": "a calculated one from the Alexandria database"}, "values": {"band_gap_eV": 5.02, "gap_type": "indirect", "least_direct_gap_eV": 5.18, "band_gap_with_spin_orbit_eV": null, "sizes_of_the_largest_moments_within_atomic_spheres_μB": {"Mn": 4.44}}, "ground_state": {"method": "r²SCAN+U+rVV10", "program": "dft", "energy_above_hull_meV_per_atom": 23, "band_gap_eV": 4.44, "magnetic_order": "antiferromagnetic"}, "notes_on_the_results": {"on_the_method": {"known_error": "We have no test on such salts of divalent manganese, and in our tests on ten ionic halides without moments, to which it gave 4 to 6 eV, HSE06 was 1.1 to 2.6 eV narrower than the measured band gap."}}, "run_times": {"this_property": ["HSE06 single point with band energies (24 atoms, 15 k-points, bands at 7 k-points, spin-polarised): 67 s on 32 vCPUs (Intel Xeon)."]}}